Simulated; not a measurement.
{"formula": "C6H8BaN6O8", "space_group": "P-1", "property": "spin–orbit splittings at the band edges", "method": {"name": "r²SCAN with spin–orbit coupling", "program": "dft", "known_error": "In our tests on 11 semiconductors with no atom heavier than tellurium, r²SCAN's split-off energies were typically 5% under the measured ones (in Carrier and Wei, arXiv:cond-mat/0403409), while its gaps are usually too narrow, and its spin splittings have had only one test against measurement (Sakano et al., arXiv:1205.3005)."}, "notes": ["The bands, and so the gap, were made self-consistent with spin–orbit coupling, with no atom moved.", "The crystal has an inversion, which with time reversal keeps every level twofold, so no band's spins are split.", "Coordinates of k are in the reciprocal axes of the conventional cell.", "The remaining notes are on the crystal's structure and ground state.", "The gap in r²SCAN+rVV10 is typically 20 to 30% too narrow, by our tests."], "structure": {"cell": {"a": 7.079, "b": 8.578, "c": 9.364, "alpha": 84.45, "beta": 81.58, "gamma": 80.26}, "sites": [["Ba", "2i", 0.1151, 0.2337, 0.5013], ["C", "2i", 0.0578, 0.6924, 0.8119], ["C", "2i", 0.1913, 0.0777, 0.8297], ["C", "2i", 0.2487, 0.517, 0.9714], ["C", "2i", 0.2812, 0.4865, 0.7147], ["C", "2i", 0.3633, 0.887, 0.9901], ["C", "2i", 0.4218, 0.8796, 0.7287], ["O", "2i", 0.0659, 0.1982, 0.8173], ["O", "2i", 0.0712, 0.1896, 0.2007], ["O", "2i", 0.1894, 0.5419, 0.3757], ["O", "2i", 0.2338, 0.9081, 0.4155], ["O", "2i", 0.2942, 0.472, 0.0933], ["O", "2i", 0.3646, 0.4049, 0.6149], ["O", "2i", 0.3959, 0.8334, 0.1131], ["O", "2i", 0.489, 0.1938, 0.375], ["N", "2i", 0.1103, 0.6439, 0.9484], ["N", "2i", 0.1442, 0.6136, 0.6974], ["N", "2i", 0.2265, 0.0153, 0.9671], ["N", "2i", 0.2883, 0.0086, 0.7128], ["N", "2i", 0.3328, 0.4424, 0.8521], ["N", "2i", 0.4612, 0.8232, 0.8676], ["H", "2i", 0.0424, 0.7055, 0.0374], ["H", "2i", 0.1599, 0.0759, 0.0566], ["H", "2i", 0.2275, 0.5384, 0.2715], ["H", "2i", 0.2822, 0.8857, 0.3156], ["H", "2i", 0.3067, 0.5342, 0.4203], ["H", "2i", 0.3388, 0.8632, 0.4716], ["H", "2i", 0.4371, 0.3443, 0.8637], ["H", "2i", 0.4393, 0.2782, 0.1217]], "relaxed_in": "r²SCAN+rVV10", "starting_structure": "a calculated one from the Materials Project"}, "values": {"r²SCAN_gap_without_the_coupling_eV": 5.03, "r²SCAN_gap_with_the_coupling_eV": 5.03, "valence_top_at": "zone-boundary point k = (0.5, 0.5, 0)", "conduction_bottom_at": "near k = (−0.08, 0.29, 0.21)", "valence_spin_splitting_meV": 0, "valence_spin_splitting_coefficient_α_eV_Å": 0, "conduction_spin_splitting_meV": 0, "conduction_spin_splitting_coefficient_α_eV_Å": 0}, "ground_state": {"method": "r²SCAN+rVV10", "program": "dft", "energy_above_hull_meV_per_atom": 9, "magnetic_order": "none"}, "notes_on_the_results": {"notes": ["Without the coupling, neither edge is a threefold level that lies clear of the other bands, so no split-off energy is given."]}, "run_times": {"this_property": ["r²SCAN single point, 2 runs (58 atoms): 15 s (24 k-points) and 25 s (72 k-points) on 16 vCPUs (AMD EPYC).", "r²SCAN single point with band energies, 3 runs (58 atoms, 24 k-points): from 17 s (bands at 15 k-points) to 25 s (bands at 53 k-points) on 16 vCPUs (AMD EPYC), summing to 65 s.", "r²SCAN+SOC single point with band energies (58 atoms, 24 k-points, with a search for the band edges over many further k-points): 47 s on 16 vCPUs (AMD EPYC).", "Together these used 41 vCPU-minutes."]}}